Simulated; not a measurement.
{"material": "amorphous SiO₂/largely crystalline HfO₂ with an oxide layer of 50% Dy and 50% Mg", "family": "dipole layers between amorphous silica and largely crystalline hafnia", "design": {"dopant": "Mg", "codopant": "Dy", "share": 50}, "added_cations_1e14_per_cm2": {"Dy": 3.63, "Mg": 3.63}, "method": "Learned potentials made this structure. NEP89 quenched the two films, and PET-MAD relaxed them, and then, with every mass set to 25 u, melted the middle of the stack at 5000 K, held it at 3200 K for 4.5 ps, cooled it to 1400 K in 9 ps and then to 100 K, and relaxed it. r²SCAN in our DFT code at 500 eV (PAW, Γ point, dipole correction) then relaxed it for up to 12 steps, towards 0.12 eV/Å. Atoms tagged 0 stayed where the potentials put them, and those tagged 2 moved as one body. The undoped stacks' and crystalline oxides' values were calculated beforehand in our DFT code, with the same PAW files. A threshold shift is the vacuum step of a blank, which is the same stack with a layer of HfO₂, less this stack's. The learned potential is poor for open 4f shells, so it melted Y in place of Dy, and only the DFT relaxation tells the two apart. There Dy is trivalent, with its 4f electrons held in the core, so their levels are left out of the gap.", "check_against_measurements": "This method missed its check: for six elements, differences between mean shifts were 0.32 V off, where 0.25 was allowed and predicting no change gives 0.44. That supports a large change's direction, and not its size. The other quantities are unchecked. Measured with Dy alone, in other stacks: about −0.25 V from a 1 nm cap, of which an unknown share reached the interface (Van Elshocht et al., Journal of Vacuum Science and Technology B 27, 209, 2009).", "limits": "There is no silicon channel, gate metal or fixed charge, and the layer was put at the interface by hand. The potentials have no explicit long-range electrostatics. PET-MAD's energies favour large dipoles more than r²SCAN's do, so it probably exaggerates differences between layers. The slab's free faces can set its gap. The melt's height is fixed by an assumed volume for each oxide, which the added thickness mostly repeats.", "note": "This is one small glass. Its step scatters from glass to glass by 0.6 to 1.2 V, depending on the layer, so only the mean of many is a prediction. A state's shares are as our DFT code divides it among the atoms, and another division would give other shares.", "caution": "Some of these results are doubtful; see the notes after them.", "zero_of_the_shifts": "The blank only adds HfO₂ to HfO₂, which should shift nothing, yet its vacuum step lies 0.26 ± 0.05 V from that of the stack with no layer, for an unknown cause. So the zero of these shifts is unsure by about that much, and those from the blank were mostly more negative than the measured ones.", "threshold_shift_of_all_cells_V": {"mean": -0.388, "standard_error": 0.078, "cells": 128, "mean_from_the_stack_with_no_layer": -0.124}, "r2SCAN": {"vacuum_step_hafnia_less_silica_eV": -0.741, "slab_gap_eV": 4.286, "highest_filled_state_shares": {"Si": 0.0, "O": 0.95, "Hf": 0.04, "Mg": 0.0, "Dy": 0.0}, "lowest_empty_state_shares": {"Si": 0.01, "O": 0.41, "Hf": 0.57, "Mg": 0.0, "Dy": 0.0}, "threshold_shift_V": -1.342, "largest_force_left_eV_per_angstrom": 0.184, "dopants": {"Dy": {"effective_coordination_number": 5.36, "oxygen_bond_angstrom": 2.262, "share_of_its_oxygens_on_Si": 0.7, "share_of_its_oxygens_on_Hf": 0.45}, "Mg": {"effective_coordination_number": 3.93, "oxygen_bond_angstrom": 2.002, "share_of_its_oxygens_on_Si": 0.53, "share_of_its_oxygens_on_Hf": 0.59}}, "Si_O_Si_bridges": 38, "oxygens_on_one_Si": 20, "O_O_bonds": 0}, "structure_from_the_learned_potentials": {"cell_angstrom": [10.5, 10.5, 29.0], "elements": "Si Si Si O O Si O Si O O O O O Si O Si O Si O O O Si O O Si O O O O O Si Si Si O Si Si O Si O O O O Si O Si O O O O O Si Si O O O Si Si O O O Si O O Si O O O O O O O O Hf O O O Hf O O O O O O O O O O O Hf Hf O O O O Hf O Hf Hf Hf Hf Hf O O O O Hf O Hf O Hf Hf O O O O Hf O O Hf O Hf Hf Hf O O Hf Hf O Hf Hf O O O O Hf O O O O O O O O O O O O O O Mg O Dy O O Mg Dy Dy Mg Mg O O Dy", "tags": "100000100111101010100010000011111100110000011010001111111110111101101000122212212212222111111221112121211212122211211122211221112212212111221221111111111111111111", "positions_angstrom": [[6.763, 1.116, 15.094], [4.351, 6.326, 9.044], [2.448, 8.462, 8.196], [2.838, 4.144, 6.355], [7.627, 9.33, 5.498], [5.653, 1.527, 7.945], [5.05, 0.84, 9.297], [7.677, 0.293, 6.192], [6.146, 0.677, 6.626], [3.161, 4.366, 15.351], [5.612, 4.733, 12.299], [3.949, 6.147, 10.58], [5.052, 7.409, 12.493], [7.079, 5.138, 6.298], [10.055, 7.798, 10.937], [1.261, 4.443, 6.605], [1.023, 5.91, 10.23], [0.442, 7.311, 6.546], [4.152, 9.424, 11.004], [1.574, 8.473, 6.812], [0.241, 3.421, 5.804], [9.214, 2.897, 6.12], [8.692, 6.116, 12.637], [8.537, 1.519, 5.461], [8.112, 7.9, 6.128], [5.745, 7.101, 8.886], [7.882, 7.853, 7.749], [10.353, 6.924, 7.997], [2.842, 2.16, 12.734], [0.202, 10.011, 14.031], [0.352, 7.226, 9.582], [9.523, 2.49, 11.053], [8.54, 7.271, 11.488], [9.947, 3.83, 10.276], [7.291, 6.694, 8.738], [4.309, 4.074, 7.034], [5.432, 1.941, 14.694], [4.036, 8.716, 12.464], [3.362, 9.729, 8.543], [4.557, 2.524, 7.346], [8.149, 4.062, 5.736], [8.451, 0.153, 7.61], [8.473, 1.536, 8.478], [8.566, 2.829, 12.29], [3.792, 0.011, 9.873], [7.405, 5.312, 7.89], [1.431, 8.414, 9.457], [3.285, 7.091, 8.11], [7.002, 2.208, 8.548], [9.685, 7.836, 5.693], [4.517, 5.929, 12.079], [3.754, 4.962, 18.956], [8.026, 6.481, 10.139], [7.483, 0.511, 13.764], [2.268, 8.809, 16.011], [10.477, 3.864, 16.027], [1.993, 2.069, 11.402], [9.015, 1.369, 9.994], [0.373, 1.794, 11.775], [4.376, 4.826, 8.468], [2.752, 3.385, 16.526], [7.793, 8.6, 11.823], [2.558, 0.913, 10.417], [0.898, 4.368, 9.805], [0.984, 4.418, 8.225], [2.008, 3.453, 10.534], [2.551, 8.27, 12.902], [9.368, 2.627, 7.718], [0.198, 7.442, 14.266], [7.318, 6.586, 5.563], [1.026, 5.926, 5.968], [5.529, 4.662, 6.108], [1.06, 10.023, 19.434], [3.769, 6.488, 21.716], [6.256, 1.242, 23.475], [3.769, 9.987, 21.718], [6.347, 6.491, 19.013], [6.298, 6.488, 21.518], [1.051, 6.484, 21.54], [2.44, 8.604, 19.262], [6.255, 4.739, 23.473], [3.456, 1.234, 23.536], [7.645, 0.486, 18.792], [8.696, 8.236, 23.539], [1.01, 4.734, 23.496], [6.256, 8.244, 23.468], [9.025, 2.981, 21.724], [5.94, 2.805, 17.714], [6.084, 9.875, 19.389], [0.033, 8.988, 15.807], [5.224, 1.276, 19.909], [2.349, 4.998, 19.676], [3.178, 1.832, 16.326], [6.298, 9.995, 21.514], [2.308, 6.485, 23.119], [10.356, 4.836, 19.809], [0.916, 6.514, 19.383], [7.278, 4.226, 16.839], [10.143, 1.233, 22.019], [8.991, 0.93, 17.487], [7.549, 9.986, 23.103], [4.439, 10.202, 17.947], [1.052, 9.986, 21.538], [6.731, 6.22, 16.965], [3.601, 3.738, 17.884], [2.307, 2.983, 23.119], [4.354, 6.27, 18.209], [10.14, 4.732, 22.021], [10.431, 8.264, 19.851], [7.548, 6.486, 23.106], [2.307, 9.985, 23.12], [9.025, 9.984, 21.722], [1.758, 6.678, 17.525], [2.282, 1.537, 19.046], [6.3, 2.984, 21.516], [0.694, 2.963, 19.316], [3.295, 5.466, 13.037], [7.169, 8.314, 18.462], [7.548, 2.982, 23.105], [3.456, 8.235, 23.535], [4.887, 4.737, 22.0], [3.346, 8.007, 17.607], [7.088, 8.345, 16.364], [1.053, 2.979, 21.537], [3.771, 2.986, 21.72], [8.98, 6.242, 14.844], [4.182, 1.663, 18.26], [7.485, 7.716, 14.544], [4.886, 8.239, 21.997], [4.888, 1.237, 21.999], [8.76, 9.983, 16.03], [1.012, 8.236, 23.496], [8.694, 4.732, 23.537], [10.362, 1.191, 19.946], [10.141, 8.235, 22.021], [9.247, 7.514, 16.416], [0.235, 10.21, 17.596], [5.146, 8.149, 19.9], [1.012, 1.237, 23.496], [8.698, 1.232, 23.538], [5.022, 4.621, 19.886], [9.026, 6.485, 21.727], [3.455, 4.737, 23.534], [9.238, 4.742, 16.605], [9.682, 2.696, 18.055], [4.805, 9.677, 13.51], [6.239, 10.305, 15.93], [4.926, 8.2, 16.298], [7.825, 2.018, 15.975], [6.534, 3.125, 19.591], [0.386, 4.961, 14.858], [9.52, 1.281, 13.852], [7.512, 4.71, 14.767], [1.26, 3.728, 17.114], [6.795, 9.15, 13.308], [4.247, 3.426, 13.65], [4.065, 10.219, 15.467], [0.637, 8.606, 12.712], [7.53, 4.486, 12.798], [10.396, 2.399, 15.401], [7.407, 4.765, 18.883], [2.093, 6.372, 14.65]]}, "structure_after_r2SCAN": {"cell_angstrom": [10.5, 10.5, 29.0], "elements": "Si Si Si O O Si O Si O O O O O Si O Si O Si O O O Si O O Si O O O O O Si Si Si O Si Si O Si O O O O Si O Si O O O O O Si Si O O O Si Si O O O Si O O Si O O O O O O O O Hf O O O Hf O O O O O O O O O O O Hf Hf O O O O Hf O Hf Hf Hf Hf Hf O O O O Hf O Hf O Hf Hf O O O O Hf O O Hf O Hf Hf Hf O O Hf Hf O Hf Hf O O O O Hf O O O O O O O O O O O O O O Mg O Dy O O Mg Dy Dy Mg Mg O O Dy", "tags": "100000100111101010100010000011111100110000011010001111111110111101101000122212212212222111111221112121211212122211211122211221112212212111221221111111111111111111", "positions_angstrom": [[6.695, 1.186, 15.048], [4.351, 6.326, 9.044], [2.448, 8.462, 8.196], [2.838, 4.144, 6.355], [7.627, 9.33, 5.498], [5.653, 1.527, 7.945], [5.054, 0.836, 9.294], [7.677, 0.293, 6.192], [6.146, 0.677, 6.626], [3.045, 4.557, 15.337], [5.556, 4.728, 12.34], [3.933, 6.145, 10.567], [5.011, 7.399, 12.492], [7.079, 5.138, 6.298], [10.023, 7.834, 10.899], [1.261, 4.443, 6.605], [1.016, 5.935, 10.237], [0.442, 7.311, 6.546], [4.154, 9.403, 10.977], [1.574, 8.473, 6.812], [0.241, 3.421, 5.804], [9.214, 2.897, 6.12], [8.643, 6.205, 12.632], [8.537, 1.519, 5.461], [8.112, 7.9, 6.128], [5.745, 7.101, 8.886], [7.882, 7.853, 7.749], [10.353, 6.924, 7.997], [2.828, 2.226, 12.739], [0.334, 10.185, 13.832], [0.341, 7.242, 9.579], [9.519, 2.537, 11.04], [8.505, 7.344, 11.474], [9.946, 3.863, 10.24], [7.291, 6.694, 8.738], [4.309, 4.074, 7.034], [5.243, 1.865, 14.752], [4.029, 8.72, 12.45], [3.362, 9.729, 8.543], [4.557, 2.524, 7.346], [8.149, 4.062, 5.736], [8.451, 0.153, 7.61], [8.473, 1.536, 8.478], [8.574, 2.917, 12.266], [3.792, 0.012, 9.874], [7.405, 5.312, 7.89], [1.429, 8.422, 9.454], [3.285, 7.091, 8.11], [7.002, 2.208, 8.548], [9.685, 7.836, 5.693], [4.477, 5.924, 12.072], [3.599, 5.166, 18.938], [8.001, 6.508, 10.148], [7.392, 0.739, 13.652], [2.12, 9.082, 15.961], [10.376, 4.122, 15.987], [1.995, 2.106, 11.396], [9.009, 1.392, 9.996], [0.38, 1.848, 11.731], [4.376, 4.826, 8.468], [2.616, 3.586, 16.519], [7.777, 8.686, 11.803], [2.579, 0.928, 10.438], [0.903, 4.393, 9.804], [0.984, 4.418, 8.225], [2.025, 3.479, 10.511], [2.533, 8.267, 12.863], [9.368, 2.627, 7.718], [0.123, 7.624, 14.168], [7.318, 6.586, 5.563], [1.026, 5.926, 5.968], [5.529, 4.662, 6.108], [0.865, 10.208, 19.419], [3.656, 6.677, 21.709], [6.143, 1.431, 23.468], [3.656, 10.176, 21.711], [6.171, 6.64, 19.028], [6.186, 6.677, 21.512], [0.939, 6.673, 21.533], [2.416, 9.031, 19.188], [6.142, 4.928, 23.466], [3.344, 1.423, 23.529], [7.57, 0.539, 18.645], [8.583, 8.425, 23.532], [0.898, 4.924, 23.489], [6.143, 8.434, 23.462], [8.913, 3.17, 21.717], [5.818, 2.997, 17.74], [5.982, 10.055, 19.318], [-0.007, 9.235, 15.659], [5.099, 1.434, 19.882], [2.186, 5.158, 19.649], [3.024, 2.04, 16.295], [6.185, 10.184, 21.508], [2.195, 6.674, 23.112], [10.181, 4.996, 19.816], [0.714, 6.633, 19.396], [7.233, 4.336, 16.839], [10.03, 1.422, 22.012], [8.913, 1.135, 17.375], [7.436, 10.175, 23.096], [4.454, 10.437, 17.79], [0.94, 10.175, 21.531], [6.431, 6.248, 16.928], [3.495, 3.957, 17.85], [2.195, 3.173, 23.112], [4.145, 6.52, 18.248], [10.028, 4.922, 22.014], [10.335, 8.428, 19.849], [7.436, 6.675, 23.099], [2.195, 10.174, 23.113], [8.912, 10.173, 21.715], [1.547, 6.923, 17.566], [2.157, 1.79, 18.996], [6.188, 3.173, 21.509], [0.553, 3.134, 19.295], [3.219, 5.479, 12.983], [6.928, 8.408, 18.307], [7.436, 3.171, 23.098], [3.343, 8.424, 23.528], [4.774, 4.927, 21.993], [3.097, 8.214, 17.556], [6.661, 8.22, 16.262], [0.94, 3.168, 21.53], [3.658, 3.176, 21.713], [8.923, 6.463, 14.799], [4.078, 1.86, 18.226], [7.307, 7.787, 14.466], [4.773, 8.428, 21.99], [4.776, 1.426, 21.992], [9.039, 10.591, 15.63], [0.899, 8.426, 23.489], [8.582, 4.921, 23.53], [10.238, 1.394, 19.938], [10.029, 8.424, 22.014], [9.087, 7.858, 16.27], [0.053, 10.334, 17.591], [5.074, 8.344, 19.914], [0.9, 1.426, 23.489], [8.586, 1.421, 23.531], [4.88, 4.833, 19.864], [8.913, 6.674, 21.72], [3.342, 4.926, 23.527], [9.178, 5.032, 16.609], [9.494, 2.896, 18.046], [4.763, 9.715, 13.479], [6.297, 10.263, 15.789], [4.616, 8.274, 16.135], [7.603, 2.194, 15.977], [6.427, 3.334, 19.592], [0.318, 5.177, 14.811], [9.514, 1.377, 13.852], [7.467, 4.837, 14.784], [1.127, 3.944, 17.102], [6.796, 9.341, 13.282], [4.176, 3.494, 13.727], [4.008, 10.416, 15.41], [0.642, 8.74, 12.596], [7.508, 4.541, 12.828], [10.232, 2.665, 15.381], [7.312, 4.972, 18.884], [2.045, 6.527, 14.502]]}, "notes_on_the_results": {"known_limit": "Where our DFT code holds a lanthanide's 4f shell in the core, it uses pslibrary's PAW files with an added f projector. That projector was set by agreement with VASP, so a repeat in VASP isn't wholly independent. "}, "run_times": ["melt and quench of 2 cells with the learned potential PET-MAD, 64 runs (162 atoms): 2,444 to 7,464 s each on 4 vCPUs (AMD EPYC, Intel Xeon).", "r²SCAN relaxation in our DFT code, 128 runs (162 atoms): 111 to 1,557 s each on 16 vCPUs (AMD EPYC, Intel Xeon).", "HSE06 single point in our DFT code, 4 runs (162 atoms): 434 to 1,188 s each on 16 vCPUs (AMD EPYC, Intel Xeon)."]}